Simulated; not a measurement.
{"formula": "Rb2TeBr2Cl4", "space_group": "I4/m", "property": "effective masses", "method": {"name": "r²SCAN+rVV10 without spin–orbit coupling or phonons, as the bare bands' conductivity masses, averaged over each edge's carriers at 300 K", "program": "The DFT code and BoltzTraP2 26.3.1", "known_error": "In our tests against HSE06 with spin–orbit coupling, r²SCAN's mean masses were 8% off for the electrons of 12 semiconductors and 13% off for the holes of nine, which were mostly too light."}, "notes": ["A carrier's mass is the harmonic mean over directions.", "The distance to the next band is the least at one k-point, among the states within 0.1 eV of the edge.", "Spin–orbit coupling on its heavy atoms can change the masses markedly.", "Coordinates of k are in the reciprocal axes of the conventional cell.", "The remaining notes are on the crystal's structure and ground state.", "The gap of a halide in r²SCAN+rVV10 is typically 25 to 35% too narrow, by our tests."], "structure": {"cell": {"a": 7.242, "c": 10.604}, "sites": [["Rb", "4d", 0, 0.5, 0.25], ["Te", "2a", 0, 0, 0], ["Br", "4e", 0, 0, 0.2557], ["Cl", "8h", 0.2106, 0.2818, 0]], "relaxed_in": "r²SCAN+rVV10", "starting_structure": "a calculated one, made by putting other elements into a structure from the Materials Project or the Crystallography Open Database and relaxing it with the learned potential PET-OMat"}, "values": {"electron_mass_mₑ": 0.63, "electron_masses_by_direction_mₑ": {"in the ab plane": 0.78, "along c": 0.45}, "electron_density_of_states_mass_mₑ": 1.6, "effective_density_of_conduction_states_at_300_K_per_cm3": 5.2e+19, "conduction_bottom_at": "zone-boundary point k = (0.5, 0, 0.5)", "distance_to_the_next_conduction_band_eV": 0.84, "hole_mass_mₑ": 1.4, "hole_masses_by_direction_mₑ": {"in the ab plane": 2.9, "along c": 0.72}, "hole_density_of_states_mass_mₑ": 1.8, "effective_density_of_valence_states_at_300_K_per_cm3": 6.2e+19, "valence_top_at": "zone-boundary point k = (0, 0, 1)", "distance_to_the_next_valence_band_eV": 1.13}, "ground_state": {"method": "r²SCAN+rVV10", "program": "dft", "energy_above_hull_meV_per_atom": 3, "magnetic_order": "none"}, "run_times": {"this_property": ["r²SCAN+rVV10 single point with band energies, 2 runs (9 atoms, 4×4×4 k-mesh): 13 s (bands at 34 k-points) and 15 s (bands at 47 k-points) on 4 vCPUs (Intel Xeon).", "r²SCAN+rVV10 single point with band energies, 4 runs (9 atoms, 4×4×4 k-mesh): from 10 s (bands at 264 k-points) to 17 s (bands at 237 k-points) on 16 vCPUs (Intel Xeon), summing to 58 s.", "BoltzTraP2, band interpolation and Boltzmann transport (9 atoms, 2 bands, 542 irreducible k-points): 14 s on 4 vCPUs (Intel Xeon).", "Together these used 18 vCPU-minutes."]}}